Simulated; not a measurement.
{"formula": "NbB", "space_group": "Cmcm", "property": "sound speeds, the Debye temperature, and rough estimates of the thermal conductivity", "method": {"name": "Christoffel's equation for sound, starting from the crystal as relaxed in BLYP", "program": "dft", "run_in": "BLYP", "by_quantity": ["Debye temperature, longitudinal speed of sound, transverse speed of sound: BLYP, from the elastic constants"], "in_general": "The elastic constants, from strained cells in the ground state's own method, give the speeds and the Debye temperature. Cahill's model gives the conductivity of a glass, and Slack's formula a rough one for the crystal, with no scattering calculated and the anharmonicity guessed from Poisson's ratio. In our test on 51 measured crystals, with r²SCAN's elastic constants, Slack's was typically off by a factor of 2.6, either way. The ground state's own program gives the stresses. Our own scripts fit the elastic constants to them, and apply the published formulas."}, "values": {"longitudinal_sound_speed_of_a_polycrystal_in_km/s": 8.04, "shear_sound_speed_of_a_polycrystal_in_km/s": 4.87, "Debye_mean_of_the_sound_speeds_in_km/s": 5.37, "highest_sound_speed_in_any_direction_in_km/s": 8.39, "lowest_sound_speed_in_any_direction_in_km/s": 4.55, "acoustic_impedance_of_a_polycrystal_in_MRayl": 58.5, "Debye_temperature_from_the_elastic_constants_in_K": 702, "least_lattice_thermal_conductivity_at_300_K_by_Cahill's_model_in_W/(m_K)": 1.43, "lattice_thermal_conductivity_at_300_K_by_Slack's_formula_in_W/(m_K)": null}, "structure": {"cell": {"a": 3.35, "b": 8.863, "c": 3.191}, "sites": [["Nb", "4c", 0, 0.1454, 0.25], ["B", "4c", 0, 0.4434, 0.25]], "relaxed_in": "BLYP", "starting_structure": "a measured one from the Crystallography Open Database"}, "notes_on_the_results": {"notes": ["Sound, from the elastic constants by the DFT code's BLYP: in a polycrystal 8.04 km/s lengthwise and 4.87 in shear, from a bulk modulus of 240 GPa, a shear modulus of 172 GPa and a density of 7.27 g/cm³. Its acoustic impedance is 58.5 MRayl.", "The three waves' speeds in km/s are 7.70, 5.34 and 5.00 along a; 7.81, 5.00 and 4.75 along b; 8.10, 5.34 and 4.75 along c. Over all directions they range from 4.55 to 8.39.", "Debye temperature: 702 K, from a mean speed of 5.37 km/s, which is over the single crystal's directions and weights the slowest waves most.", "Cahill's model gives 1.43 W/(m K) at 300 K for the conductivity that its lattice would have as a glass, which is roughly the least that it could have.", "In BLYP it is a metal, whose electrons carry and scatter heat, so Slack's estimate is left out."]}, "run_times": {"this_calculation": ["BLYP relaxation in a fixed cell for the elastic constants, 6 runs (4 atoms, 11,132 k-points): from 29 s (5 steps) to 58 s (4 steps) on 16 vCPUs, summing to 4.0 min."]}}